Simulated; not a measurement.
{"material": "amorphous Lu₀.₇Al₀.₃O₁.₅ on GaN", "family": "amorphous insulators on GaN and silicon carbide", "design": {"channel": "GaN", "host": "Lu", "guest": "Al", "share": 0.3, "nitrogen": 0}, "what": "one periodic stack of amorphous Lu₀.₇Al₀.₃O₁.₅ and GaN(0001), with two interfaces", "formula": "Al13Ga120Lu31H18N120O75", "method": "Quenched from the melt with the learned potential PET-MAD, and partly relaxed in r²SCAN with the channel's inner planes held. The barriers use this stack's line-up, HSE06 edges for the channel, and dielectric-dependent PBE0 edges for the vibrating glass. The channel is two mirrored halves, whose backs are capped with hydrogen and face each other across a gap.", "check_against_measurements": {"summary": "Barriers for holes were compared with 18 photoemission values from three groups, mostly of simple oxides on GaN. A change of insulator within one group's values was 0.63 eV off, against 1.03 eV for predicting no change, but among the metal oxides alone it was hardly better than predicting no change. Barriers for electrons failed the same check (1.6 eV off, no better than no change), and oxynitrides, the interface's own dipole and the other properties are unchecked.", "properties": {"barrier for holes": {"bar": "missed, with an error in a change of 0.63 eV, where 0.5 was allowed and predicting no change gives 1.03", "least_change_taken_as_resolved": "0.65 eV"}}, "failed": {"barrier for electrons": "an error in a change of 1.63 eV, against a bar of 0.50 and 1.60 for predicting no change"}}, "known_limit": "Against 12 measured cases on GaN and SiC, ten of this method's conduction edges were within about 0.8 eV, as often high as low. MgO's was about 3 eV too low, and that of an oxide of Al and Ti 1.5 eV too high. So a change in the barrier for electrons between insulators was no better than predicting none.", "caveats": ["By our own rule, a cell is partly crystallised if its cations' strongest Bragg peak is over half a perfect crystal's. Glassy ones have 0.15 to 0.4 of it, and some lie between.", "The hybrid's gaps of these glasses can miss those of real films by about 2 eV either way. Silica's is 9.9 eV against a measured 8.9 (Afanas'ev and Stesmans, 2000), and MgO's barriers on GaN are 2.3 eV for holes and 0.1 for electrons, against a measured 1.2 and 2.8 (Supardan and colleagues, 2019)."], "quench_ps": 13.8, "partly_crystallised": false, "strongest_bragg_peak_of_the_cations": 0.258, "barriers_ev": {"electrons": 1.79, "holes": 1.193}, "r2scan_gap_at_one_k_point_ev": 2.19, "largest_force_left_ev_angstrom": 0.524, "structure_from_learned_potential": {"lattice_angstrom": [[9.567, 5.524, 0.0], [-9.567, 5.524, 0.0], [0.0, 0.0, 45.684]], "sites_fractional": [["Ga", 0.004, 0.4999, 0.6125], ["Ga", 0.1636, 0.8262, 0.6164], ["Ga", 0.0088, 0.999, 0.61], ["Ga", 0.1698, 0.3326, 0.6139], ["Ga", 0.3305, 0.6628, 0.6138], ["Ga", 0.3377, 0.1592, 0.6151], ["Ga", 0.5021, 0.502, 0.6143], ["Ga", 0.6747, 0.8338, 0.6129], ["Ga", 0.5004, 0.9962, 0.6134], ["Ga", 0.6701, 0.3308, 0.6147], ["Ga", 0.8344, 0.6611, 0.6173], ["Ga", 0.837, 0.1676, 0.6103], ["N", 0.1695, 0.6674, 0.5992], ["N", 0.3319, 0.9922, 0.6004], ["N", 0.1769, 0.1701, 0.5996], ["N", 0.3351, 0.4987, 0.5998], ["N", 0.5029, 0.8296, 0.6011], ["N", 0.5022, 0.3316, 0.6019], ["N", 0.6724, 0.6663, 0.6004], ["N", 0.838, 0.9999, 0.5986], ["N", 0.6666, 0.1643, 0.5995], ["N", 0.8342, 0.4964, 0.6004], ["N", 0.9991, 0.8257, 0.6005], ["N", 0.0045, 0.3326, 0.5992], ["Ga", 0.1674, 0.6677, 0.557], ["Ga", 0.3323, 0.9985, 0.5576], ["Ga", 0.1691, 0.1683, 0.557], ["Ga", 0.3337, 0.5, 0.5572], ["Ga", 0.5001, 0.8326, 0.5575], ["Ga", 0.5001, 0.333, 0.5581], ["Ga", 0.6682, 0.6664, 0.5576], ["Ga", 0.8334, 0.9995, 0.5562], ["Ga", 0.666, 0.1668, 0.5568], ["Ga", 0.8331, 0.4999, 0.5576], ["Ga", 0.9997, 0.8305, 0.5576], ["Ga", 0.0014, 0.334, 0.5566], ["N", 0.0, 0.5, 0.5433], ["N", 0.1667, 0.8333, 0.5433], ["N", 0.0, 0.0, 0.5433], ["N", 0.1667, 0.3333, 0.5433], ["N", 0.3333, 0.6667, 0.5433], ["N", 0.3333, 0.1667, 0.5433], ["N", 0.5, 0.5, 0.5433], ["N", 0.6667, 0.8333, 0.5433], ["N", 0.5, 0.0, 0.5433], ["N", 0.6667, 0.3333, 0.5433], ["N", 0.8333, 0.6667, 0.5433], ["N", 0.8333, 0.1667, 0.5433], ["Ga", 0.0, 0.5, 0.5005], ["Ga", 0.1667, 0.8333, 0.5005], ["Ga", 0.0, 0.0, 0.5005], ["Ga", 0.1667, 0.3333, 0.5005], ["Ga", 0.3333, 0.6667, 0.5005], ["Ga", 0.3333, 0.1667, 0.5005], ["Ga", 0.5, 0.5, 0.5005], ["Ga", 0.6667, 0.8333, 0.5005], ["Ga", 0.5, 0.0, 0.5005], ["Ga", 0.6667, 0.3333, 0.5005], ["Ga", 0.8333, 0.6667, 0.5005], ["Ga", 0.8333, 0.1667, 0.5005], ["N", 0.1667, 0.6667, 0.4864], ["N", 0.3333, 1.0, 0.4864], ["N", 0.1667, 0.1667, 0.4864], ["N", 0.3333, 0.5, 0.4864], ["N", 0.5, 0.8333, 0.4864], ["N", 0.5, 0.3333, 0.4864], ["N", 0.6667, 0.6667, 0.4864], ["N", 0.8333, 1.0, 0.4864], ["N", 0.6667, 0.1667, 0.4864], ["N", 0.8333, 0.5, 0.4864], ["N", 0.0, 0.8333, 0.4864], ["N", 1.0, 0.3333, 0.4864], ["Ga", 0.1667, 0.6667, 0.4436], ["Ga", 0.3333, 1.0, 0.4436], ["Ga", 0.1667, 0.1667, 0.4436], ["Ga", 0.3333, 0.5, 0.4436], ["Ga", 0.5, 0.8333, 0.4436], ["Ga", 0.5, 0.3333, 0.4436], ["Ga", 0.6667, 0.6667, 0.4436], ["Ga", 0.8333, 1.0, 0.4436], ["Ga", 0.6667, 0.1667, 0.4436], ["Ga", 0.8333, 0.5, 0.4436], ["Ga", 0.0, 0.8333, 0.4436], ["Ga", 1.0, 0.3333, 0.4436], ["N", 0.0, 0.5, 0.4296], ["N", 0.1667, 0.8333, 0.4296], ["N", 0.0, 0.0, 0.4296], ["N", 0.1667, 0.3333, 0.4296], ["N", 0.3333, 0.6667, 0.4296], ["N", 0.3333, 0.1667, 0.4296], ["N", 0.5, 0.5, 0.4296], ["N", 0.6667, 0.8333, 0.4296], ["N", 0.5, 0.0, 0.4296], ["N", 0.6667, 0.3333, 0.4296], ["N", 0.8333, 0.6667, 0.4296], ["N", 0.8333, 0.1667, 0.4296], ["Ga", 0.0, 0.5, 0.3868], ["Ga", 0.1667, 0.8333, 0.3868], ["Ga", 0.0, 0.0, 0.3868], ["Ga", 0.1667, 0.3333, 0.3868], ["Ga", 0.3333, 0.6667, 0.3868], ["Ga", 0.3333, 0.1667, 0.3868], ["Ga", 0.5, 0.5, 0.3868], ["Ga", 0.6667, 0.8333, 0.3868], ["Ga", 0.5, 0.0, 0.3868], ["Ga", 0.6667, 0.3333, 0.3868], ["Ga", 0.8333, 0.6667, 0.3868], ["Ga", 0.8333, 0.1667, 0.3868], ["N", 0.1667, 0.6667, 0.3727], ["N", 0.3333, 1.0, 0.3727], ["N", 0.1667, 0.1667, 0.3727], ["N", 0.3333, 0.5, 0.3727], ["N", 0.5, 0.8333, 0.3727], ["N", 0.5, 0.3333, 0.3727], ["N", 0.6667, 0.6667, 0.3727], ["N", 0.8333, 1.0, 0.3727], ["N", 0.6667, 0.1667, 0.3727], ["N", 0.8333, 0.5, 0.3727], ["N", 0.0, 0.8333, 0.3727], ["N", 1.0, 0.3333, 0.3727], ["H", 0.3333, 1.0, 0.3504], ["H", 0.1667, 0.1667, 0.3504], ["H", 0.3333, 0.5, 0.3504], ["H", 0.5, 0.8333, 0.3504], ["H", 0.6667, 0.6667, 0.3504], ["H", 0.6667, 0.1667, 0.3504], ["H", 0.8333, 0.5, 0.3504], ["H", 0.0, 0.8333, 0.3504], ["H", 1.0, 0.3333, 0.3504], ["Ga", 1.0, 0.5023, 0.0015], ["Ga", 0.1671, 0.8389, 0.0001], ["Ga", 0.9991, 0.9998, 0.9978], ["Ga", 0.1693, 0.3365, 0.0027], ["Ga", 0.3343, 0.6711, 0.0033], ["Ga", 0.3333, 0.1686, 0.0008], ["Ga", 0.4972, 0.5017, 0.9999], ["Ga", 0.6623, 0.8345, 0.9979], ["Ga", 0.4985, 0.9983, 0.0005], ["Ga", 0.6673, 0.3367, 0.0002], ["Ga", 0.8299, 0.6698, 0.0009], ["Ga", 0.8358, 0.1679, 0.0024], ["N", 0.165, 0.671, 0.0142], ["N", 0.3338, 0.002, 0.0141], ["N", 0.1642, 0.1663, 0.0138], ["N", 0.3339, 0.5022, 0.0157], ["N", 0.5019, 0.8363, 0.0154], ["N", 0.4997, 0.3359, 0.0139], ["N", 0.6625, 0.668, 0.0135], ["N", 0.8331, 0.9985, 0.0131], ["N", 0.6667, 0.1684, 0.0139], ["N", 0.833, 0.5028, 0.0141], ["N", 0.9994, 0.8357, 0.0142], ["N", 0.0017, 0.337, 0.0152], ["Ga", 0.1663, 0.6676, 0.0572], ["Ga", 0.3335, 1.0, 0.057], ["Ga", 0.1657, 0.1656, 0.0568], ["Ga", 0.3341, 0.5002, 0.0578], ["Ga", 0.5015, 0.8343, 0.0574], ["Ga", 0.5001, 0.3339, 0.0568], ["Ga", 0.6658, 0.6671, 0.0565], ["Ga", 0.8334, 0.9987, 0.0563], ["Ga", 0.6663, 0.1668, 0.0569], ["Ga", 0.8331, 0.5004, 0.057], ["Ga", 0.0001, 0.834, 0.0568], ["Ga", 0.0003, 0.334, 0.0577], ["N", 0.0, 0.5, 0.0709], ["N", 0.1667, 0.8333, 0.0709], ["N", 0.0, 0.0, 0.0709], ["N", 0.1667, 0.3333, 0.0709], ["N", 0.3333, 0.6667, 0.0709], ["N", 0.3333, 0.1667, 0.0709], ["N", 0.5, 0.5, 0.0709], ["N", 0.6667, 0.8333, 0.0709], ["N", 0.5, 0.0, 0.0709], ["N", 0.6667, 0.3333, 0.0709], ["N", 0.8333, 0.6667, 0.0709], ["N", 0.8333, 0.1667, 0.0709], ["Ga", 0.0, 0.5, 0.1137], ["Ga", 0.1667, 0.8333, 0.1137], ["Ga", 0.0, 0.0, 0.1137], ["Ga", 0.1667, 0.3333, 0.1137], ["Ga", 0.3333, 0.6667, 0.1137], ["Ga", 0.3333, 0.1667, 0.1137], ["Ga", 0.5, 0.5, 0.1137], ["Ga", 0.6667, 0.8333, 0.1137], ["Ga", 0.5, 0.0, 0.1137], ["Ga", 0.6667, 0.3333, 0.1137], ["Ga", 0.8333, 0.6667, 0.1137], ["Ga", 0.8333, 0.1667, 0.1137], ["N", 0.1667, 0.6667, 0.1277], ["N", 0.3333, 1.0, 0.1277], ["N", 0.1667, 0.1667, 0.1277], ["N", 0.3333, 0.5, 0.1277], ["N", 0.5, 0.8333, 0.1277], ["N", 0.5, 0.3333, 0.1277], ["N", 0.6667, 0.6667, 0.1277], ["N", 0.8333, 1.0, 0.1277], ["N", 0.6667, 0.1667, 0.1277], ["N", 0.8333, 0.5, 0.1277], ["N", 0.0, 0.8333, 0.1277], ["N", 1.0, 0.3333, 0.1277], ["Ga", 0.1667, 0.6667, 0.1706], ["Ga", 0.3333, 1.0, 0.1706], ["Ga", 0.1667, 0.1667, 0.1706], ["Ga", 0.3333, 0.5, 0.1706], ["Ga", 0.5, 0.8333, 0.1706], ["Ga", 0.5, 0.3333, 0.1706], ["Ga", 0.6667, 0.6667, 0.1706], ["Ga", 0.8333, 1.0, 0.1706], ["Ga", 0.6667, 0.1667, 0.1706], ["Ga", 0.8333, 0.5, 0.1706], ["Ga", 0.0, 0.8333, 0.1706], ["Ga", 1.0, 0.3333, 0.1706], ["N", 0.0, 0.5, 0.1846], ["N", 0.1667, 0.8333, 0.1846], ["N", 0.0, 0.0, 0.1846], ["N", 0.1667, 0.3333, 0.1846], ["N", 0.3333, 0.6667, 0.1846], ["N", 0.3333, 0.1667, 0.1846], ["N", 0.5, 0.5, 0.1846], ["N", 0.6667, 0.8333, 0.1846], ["N", 0.5, 0.0, 0.1846], ["N", 0.6667, 0.3333, 0.1846], ["N", 0.8333, 0.6667, 0.1846], ["N", 0.8333, 0.1667, 0.1846], ["Ga", 0.0, 0.5, 0.2274], ["Ga", 0.1667, 0.8333, 0.2274], ["Ga", 0.0, 0.0, 0.2274], ["Ga", 0.1667, 0.3333, 0.2274], ["Ga", 0.3333, 0.6667, 0.2274], ["Ga", 0.3333, 0.1667, 0.2274], ["Ga", 0.5, 0.5, 0.2274], ["Ga", 0.6667, 0.8333, 0.2274], ["Ga", 0.5, 0.0, 0.2274], ["Ga", 0.6667, 0.3333, 0.2274], ["Ga", 0.8333, 0.6667, 0.2274], ["Ga", 0.8333, 0.1667, 0.2274], ["N", 0.1667, 0.6667, 0.2414], ["N", 0.3333, 1.0, 0.2414], ["N", 0.1667, 0.1667, 0.2414], ["N", 0.3333, 0.5, 0.2414], ["N", 0.5, 0.8333, 0.2414], ["N", 0.5, 0.3333, 0.2414], ["N", 0.6667, 0.6667, 0.2414], ["N", 0.8333, 1.0, 0.2414], ["N", 0.6667, 0.1667, 0.2414], ["N", 0.8333, 0.5, 0.2414], ["N", 0.0, 0.8333, 0.2414], ["N", 1.0, 0.3333, 0.2414], ["H", 0.3333, 1.0, 0.2637], ["H", 0.1667, 0.1667, 0.2637], ["H", 0.3333, 0.5, 0.2637], ["H", 0.5, 0.8333, 0.2637], ["H", 0.6667, 0.6667, 0.2637], ["H", 0.6667, 0.1667, 0.2637], ["H", 0.8333, 0.5, 0.2637], ["H", 0.0, 0.8333, 0.2637], ["H", 1.0, 0.3333, 0.2637], ["O", 0.8994, 0.9699, 0.8922], ["O", 0.361, 0.8756, 0.8968], ["O", 0.3203, 0.6445, 0.6546], ["Lu", 0.1155, 0.865, 0.7554], ["Al", 0.5099, 0.039, 0.8895], ["Lu", 0.7012, 0.8981, 0.8646], ["O", 0.9851, 0.3664, 0.8568], ["O", 0.7048, 0.8588, 0.6545], ["Lu", 0.6417, 0.4686, 0.6801], ["O", 0.1726, 0.0584, 0.7176], ["O", 0.0133, 0.3337, 0.9118], ["O", 0.9307, 0.429, 0.8073], ["Al", 0.5673, 0.0039, 0.726], ["Al", 0.806, 0.7944, 0.8066], ["O", 0.3295, 0.58, 0.9122], ["O", 0.1327, 0.1265, 0.8575], ["O", 0.5213, 0.5331, 0.654], ["Lu", 0.7201, 0.5912, 0.8727], ["Lu", 0.9508, 0.6202, 0.8226], ["O", 0.3211, 0.1609, 0.9602], ["O", 0.5019, 0.0964, 0.8539], ["O", 0.9162, 0.7206, 0.9031], ["O", 0.0406, 0.2051, 0.8076], ["O", 0.3921, 0.8852, 0.8037], ["Lu", 0.1972, 0.1809, 0.6769], ["O", 0.549, 0.2862, 0.7732], ["O", 0.207, 0.0403, 0.9062], ["Al", 0.01, 0.344, 0.949], ["Al", 0.8612, 0.0155, 0.6621], ["Al", 0.9935, 0.0086, 0.725], ["O", 0.5131, 0.0108, 0.6543], ["O", 0.8202, 0.148, 0.6514], ["O", 0.7953, 0.5174, 0.7162], ["Lu", 0.4904, 0.3242, 0.9347], ["O", 0.1716, 0.369, 0.9619], ["O", 0.9771, 0.8873, 0.7906], ["Lu", 0.7751, 0.2783, 0.8433], ["Lu", 0.3807, 0.2042, 0.7414], ["Al", 0.6727, 0.1543, 0.6665], ["O", 0.3282, 0.563, 0.7072], ["O", 0.6573, 0.3302, 0.9598], ["O", 0.0132, 0.9921, 0.957], ["Lu", 0.0493, 0.9094, 0.8742], ["Lu", 0.5401, 0.8055, 0.7901], ["Al", 0.327, 0.5153, 0.9477], ["O", 0.9455, 0.0774, 0.6956], ["O", 0.2676, 0.0548, 0.7761], ["O", 0.97, 0.1104, 0.7498], ["O", 0.8329, 0.6795, 0.9606], ["O", 0.8643, 0.7611, 0.842], ["O", 0.0321, 0.5073, 0.6518], ["O", 0.1586, 0.8519, 0.9587], ["O", 0.9312, 0.8303, 0.7302], ["Lu", 0.8116, 0.8328, 0.9302], ["Lu", 0.9945, 0.6232, 0.6848], ["O", 0.3556, 0.7211, 0.7576], ["O", 0.6582, 0.8372, 0.9577], ["Lu", 0.3189, 0.8328, 0.8498], ["O", 0.41, 0.4235, 0.7589], ["O", 0.7822, 0.4685, 0.8517], ["O", 0.1028, 0.7115, 0.7847], ["O", 0.3236, 0.1227, 0.6555], ["Lu", 0.9259, 0.2473, 0.7165], ["Lu", 0.6719, 0.1572, 0.9404], ["O", 0.4445, 0.0647, 0.7233], ["Lu", 0.4589, 0.108, 0.8052], ["Lu", 0.7707, 0.3686, 0.774], ["Lu", 0.4746, 0.8153, 0.9299], ["Al", 0.4173, 0.4824, 0.7232], ["O", 0.4603, 0.4811, 0.9592], ["O", 0.112, 0.6665, 0.8575], ["O", 0.6433, 0.7199, 0.8974], ["O", 0.6855, 0.1833, 0.803], ["O", 0.1844, 0.7624, 0.7154], ["Lu", 0.1471, 0.0877, 0.8109], ["Lu", 0.1321, 0.5161, 0.8847], ["Lu", 0.536, 0.458, 0.7982], ["O", 0.3441, 0.6671, 0.9638], ["O", 0.1728, 0.3437, 0.6556], ["O", 0.5781, 0.5741, 0.8385], ["Lu", 0.8401, 0.1099, 0.7842], ["O", 0.3891, 0.255, 0.8225], ["O", 0.7965, 0.1104, 0.8585], ["O", 0.0138, 0.0245, 0.6492], ["O", 0.7048, 0.1323, 0.7034], ["O", 0.4822, 0.7779, 0.8562], ["O", 0.6351, 0.0029, 0.9059], ["O", 0.7782, 0.5617, 0.7869], ["O", 0.67, 0.3079, 0.6563], ["Lu", 0.3528, 0.1868, 0.8678], ["O", 0.2914, 0.6118, 0.8101], ["O", 0.3931, 0.3336, 0.7031], ["O", 0.8726, 0.2788, 0.756], ["O", 0.1513, 0.808, 0.6568], ["O", 0.6555, 0.6982, 0.7812], ["Al", 0.1771, 0.015, 0.9436], ["O", 0.827, 0.6223, 0.6572], ["Lu", 0.4402, 0.5709, 0.8713], ["Lu", 0.7526, 0.6508, 0.7435], ["Al", 0.3104, 0.7069, 0.7214], ["Lu", 0.9958, 0.1895, 0.8763], ["O", 0.0597, 0.4565, 0.7023], ["Al", 0.2619, 0.7208, 0.7879], ["Lu", 0.3282, 0.9495, 0.6822], ["O", 0.4648, 0.8465, 0.7043], ["O", 0.0009, 0.4954, 0.9595], ["O", 0.8611, 0.1966, 0.9622], ["O", 0.6346, 0.9699, 0.7582], ["O", 0.5077, 0.9875, 0.9606], ["O", 0.2219, 0.9659, 0.8416], ["Al", 0.1685, 0.4907, 0.6707], ["Lu", 0.9909, 0.6697, 0.9403], ["O", 0.4815, 0.3984, 0.891], ["Lu", 0.5165, 0.7038, 0.6767], ["Lu", 0.115, 0.4127, 0.819], ["O", 0.5915, 0.6117, 0.7119], ["O", 0.5368, 0.1858, 0.9094], ["O", 0.2313, 0.4313, 0.8601], ["O", 0.7411, 0.9113, 0.815]]}, "structure_after_r2scan": {"lattice_angstrom": [[9.567, 5.524, 0.0], [-9.567, 5.524, 0.0], [0.0, 0.0, 45.684]], "sites_fractional": [["Ga", 0.0023, 0.5004, 0.6131], ["Ga", 0.1612, 0.8259, 0.6168], ["Ga", 0.0058, 0.9995, 0.6107], ["Ga", 0.1677, 0.3337, 0.6144], ["Ga", 0.3289, 0.6632, 0.6143], ["Ga", 0.3347, 0.1589, 0.6157], ["Ga", 0.5006, 0.5035, 0.615], ["Ga", 0.6721, 0.8337, 0.6135], ["Ga", 0.4982, 0.996, 0.614], ["Ga", 0.6676, 0.3314, 0.6153], ["Ga", 0.8322, 0.6604, 0.6178], ["Ga", 0.8337, 0.1682, 0.6106], ["N", 0.168, 0.6677, 0.5993], ["N", 0.3302, 0.9925, 0.6007], ["N", 0.1744, 0.1704, 0.6], ["N", 0.3335, 0.4993, 0.6], ["N", 0.5012, 0.8301, 0.6012], ["N", 0.5, 0.3323, 0.6022], ["N", 0.6712, 0.667, 0.6006], ["N", 0.8352, 0.0004, 0.5988], ["N", 0.6636, 0.1648, 0.5996], ["N", 0.8324, 0.4963, 0.6006], ["N", 0.9971, 0.8264, 0.6009], ["N", 0.0022, 0.3326, 0.5994], ["Ga", 0.1673, 0.6678, 0.5573], ["Ga", 0.332, 0.9985, 0.5579], ["Ga", 0.1689, 0.1685, 0.5574], ["Ga", 0.3335, 0.5, 0.5576], ["Ga", 0.4999, 0.8327, 0.5578], ["Ga", 0.4997, 0.3331, 0.5585], ["Ga", 0.6682, 0.6666, 0.5579], ["Ga", 0.8331, 0.9995, 0.5565], ["Ga", 0.6655, 0.1668, 0.557], ["Ga", 0.833, 0.4999, 0.5579], ["Ga", 0.9993, 0.8306, 0.558], ["Ga", 0.0012, 0.3341, 0.5569], ["N", 0.0, 0.5, 0.5433], ["N", 0.1667, 0.8333, 0.5433], ["N", 0.0, 0.0, 0.5433], ["N", 0.1667, 0.3333, 0.5433], ["N", 0.3333, 0.6667, 0.5433], ["N", 0.3333, 0.1667, 0.5433], ["N", 0.5, 0.5, 0.5433], ["N", 0.6667, 0.8333, 0.5433], ["N", 0.5, 0.0, 0.5433], ["N", 0.6667, 0.3333, 0.5433], ["N", 0.8333, 0.6667, 0.5433], ["N", 0.8333, 0.1667, 0.5433], ["Ga", 0.0, 0.5, 0.5005], ["Ga", 0.1667, 0.8333, 0.5005], ["Ga", 0.0, 0.0, 0.5005], ["Ga", 0.1667, 0.3333, 0.5005], ["Ga", 0.3333, 0.6667, 0.5005], ["Ga", 0.3333, 0.1667, 0.5005], ["Ga", 0.5, 0.5, 0.5005], ["Ga", 0.6667, 0.8333, 0.5005], ["Ga", 0.5, 0.0, 0.5005], ["Ga", 0.6667, 0.3333, 0.5005], ["Ga", 0.8333, 0.6667, 0.5005], ["Ga", 0.8333, 0.1667, 0.5005], ["N", 0.1667, 0.6667, 0.4864], ["N", 0.3333, 1.0, 0.4864], ["N", 0.1667, 0.1667, 0.4864], ["N", 0.3333, 0.5, 0.4864], ["N", 0.5, 0.8333, 0.4864], ["N", 0.5, 0.3333, 0.4864], ["N", 0.6667, 0.6667, 0.4864], ["N", 0.8333, 1.0, 0.4864], ["N", 0.6667, 0.1667, 0.4864], ["N", 0.8333, 0.5, 0.4864], ["N", 0.0, 0.8333, 0.4864], ["N", 1.0, 0.3333, 0.4864], ["Ga", 0.1667, 0.6667, 0.4436], ["Ga", 0.3333, 1.0, 0.4436], ["Ga", 0.1667, 0.1667, 0.4436], ["Ga", 0.3333, 0.5, 0.4436], ["Ga", 0.5, 0.8333, 0.4436], ["Ga", 0.5, 0.3333, 0.4436], ["Ga", 0.6667, 0.6667, 0.4436], ["Ga", 0.8333, 1.0, 0.4436], ["Ga", 0.6667, 0.1667, 0.4436], ["Ga", 0.8333, 0.5, 0.4436], ["Ga", 0.0, 0.8333, 0.4436], ["Ga", 1.0, 0.3333, 0.4436], ["N", 0.0, 0.5, 0.4296], ["N", 0.1667, 0.8333, 0.4296], ["N", 0.0, 0.0, 0.4296], ["N", 0.1667, 0.3333, 0.4296], ["N", 0.3333, 0.6667, 0.4296], ["N", 0.3333, 0.1667, 0.4296], ["N", 0.5, 0.5, 0.4296], ["N", 0.6667, 0.8333, 0.4296], ["N", 0.5, 0.0, 0.4296], ["N", 0.6667, 0.3333, 0.4296], ["N", 0.8333, 0.6667, 0.4296], ["N", 0.8333, 0.1667, 0.4296], ["Ga", 0.0, 0.5, 0.3868], ["Ga", 0.1667, 0.8333, 0.3868], ["Ga", 0.0, 0.0, 0.3868], ["Ga", 0.1667, 0.3333, 0.3868], ["Ga", 0.3333, 0.6667, 0.3868], ["Ga", 0.3333, 0.1667, 0.3868], ["Ga", 0.5, 0.5, 0.3868], ["Ga", 0.6667, 0.8333, 0.3868], ["Ga", 0.5, 0.0, 0.3868], ["Ga", 0.6667, 0.3333, 0.3868], ["Ga", 0.8333, 0.6667, 0.3868], ["Ga", 0.8333, 0.1667, 0.3868], ["N", 0.1667, 0.6667, 0.3727], ["N", 0.3333, 1.0, 0.3727], ["N", 0.1667, 0.1667, 0.3727], ["N", 0.3333, 0.5, 0.3727], ["N", 0.5, 0.8333, 0.3727], ["N", 0.5, 0.3333, 0.3727], ["N", 0.6667, 0.6667, 0.3727], ["N", 0.8333, 1.0, 0.3727], ["N", 0.6667, 0.1667, 0.3727], ["N", 0.8333, 0.5, 0.3727], ["N", 0.0, 0.8333, 0.3727], ["N", 1.0, 0.3333, 0.3727], ["H", 0.3333, 1.0, 0.3504], ["H", 0.1667, 0.1667, 0.3504], ["H", 0.3333, 0.5, 0.3504], ["H", 0.5, 0.8333, 0.3504], ["H", 0.6667, 0.6667, 0.3504], ["H", 0.6667, 0.1667, 0.3504], ["H", 0.8333, 0.5, 0.3504], ["H", 0.0, 0.8333, 0.3504], ["H", 1.0, 0.3333, 0.3504], ["Ga", 0.0004, 0.5051, 0.9993], ["Ga", 0.1656, 0.8377, 0.9989], ["Ga", 0.0002, 0.001, 0.9974], ["Ga", 0.1683, 0.3377, 0.002], ["Ga", 0.3358, 0.6724, 0.0024], ["Ga", 0.3332, 0.169, 0.0003], ["Ga", 0.4972, 0.5026, 0.9996], ["Ga", 0.6644, 0.8358, 0.9981], ["Ga", 0.4988, 0.9981, 0.9997], ["Ga", 0.6676, 0.3376, 0.9996], ["Ga", 0.8337, 0.6714, 0.9989], ["Ga", 0.8365, 0.1702, 0.0015], ["N", 0.1657, 0.6715, 0.0133], ["N", 0.3331, 0.0015, 0.0135], ["N", 0.1649, 0.1683, 0.0135], ["N", 0.3336, 0.5028, 0.0153], ["N", 0.5026, 0.8368, 0.0152], ["N", 0.4997, 0.3364, 0.0136], ["N", 0.6653, 0.6682, 0.0129], ["N", 0.8351, 0.0014, 0.0129], ["N", 0.6669, 0.169, 0.0135], ["N", 0.8342, 0.5039, 0.0133], ["N", 0.0004, 0.8372, 0.0138], ["N", 0.0018, 0.3399, 0.0145], ["Ga", 0.166, 0.6675, 0.0565], ["Ga", 0.3333, 0.9997, 0.0564], ["Ga", 0.1657, 0.166, 0.0565], ["Ga", 0.3339, 0.5003, 0.0574], ["Ga", 0.5014, 0.8343, 0.0572], ["Ga", 0.5, 0.334, 0.0565], ["Ga", 0.6666, 0.6671, 0.056], ["Ga", 0.8338, 0.9994, 0.0561], ["Ga", 0.6662, 0.1668, 0.0565], ["Ga", 0.8336, 0.5009, 0.0563], ["Ga", 0.0001, 0.834, 0.0563], ["Ga", 0.0003, 0.3347, 0.0571], ["N", 0.0, 0.5, 0.0709], ["N", 0.1667, 0.8333, 0.0709], ["N", 0.0, 0.0, 0.0709], ["N", 0.1667, 0.3333, 0.0709], ["N", 0.3333, 0.6667, 0.0709], ["N", 0.3333, 0.1667, 0.0709], ["N", 0.5, 0.5, 0.0709], ["N", 0.6667, 0.8333, 0.0709], ["N", 0.5, 0.0, 0.0709], ["N", 0.6667, 0.3333, 0.0709], ["N", 0.8333, 0.6667, 0.0709], ["N", 0.8333, 0.1667, 0.0709], ["Ga", 0.0, 0.5, 0.1137], ["Ga", 0.1667, 0.8333, 0.1137], ["Ga", 0.0, 0.0, 0.1137], ["Ga", 0.1667, 0.3333, 0.1137], ["Ga", 0.3333, 0.6667, 0.1137], ["Ga", 0.3333, 0.1667, 0.1137], ["Ga", 0.5, 0.5, 0.1137], ["Ga", 0.6667, 0.8333, 0.1137], ["Ga", 0.5, 0.0, 0.1137], ["Ga", 0.6667, 0.3333, 0.1137], ["Ga", 0.8333, 0.6667, 0.1137], ["Ga", 0.8333, 0.1667, 0.1137], ["N", 0.1667, 0.6667, 0.1277], ["N", 0.3333, 1.0, 0.1277], ["N", 0.1667, 0.1667, 0.1277], ["N", 0.3333, 0.5, 0.1277], ["N", 0.5, 0.8333, 0.1277], ["N", 0.5, 0.3333, 0.1277], ["N", 0.6667, 0.6667, 0.1277], ["N", 0.8333, 1.0, 0.1277], ["N", 0.6667, 0.1667, 0.1277], ["N", 0.8333, 0.5, 0.1277], ["N", 0.0, 0.8333, 0.1277], ["N", 1.0, 0.3333, 0.1277], ["Ga", 0.1667, 0.6667, 0.1706], ["Ga", 0.3333, 1.0, 0.1706], ["Ga", 0.1667, 0.1667, 0.1706], ["Ga", 0.3333, 0.5, 0.1706], ["Ga", 0.5, 0.8333, 0.1706], ["Ga", 0.5, 0.3333, 0.1706], ["Ga", 0.6667, 0.6667, 0.1706], ["Ga", 0.8333, 1.0, 0.1706], ["Ga", 0.6667, 0.1667, 0.1706], ["Ga", 0.8333, 0.5, 0.1706], ["Ga", 0.0, 0.8333, 0.1706], ["Ga", 1.0, 0.3333, 0.1706], ["N", 0.0, 0.5, 0.1846], ["N", 0.1667, 0.8333, 0.1846], ["N", 0.0, 0.0, 0.1846], ["N", 0.1667, 0.3333, 0.1846], ["N", 0.3333, 0.6667, 0.1846], ["N", 0.3333, 0.1667, 0.1846], ["N", 0.5, 0.5, 0.1846], ["N", 0.6667, 0.8333, 0.1846], ["N", 0.5, 0.0, 0.1846], ["N", 0.6667, 0.3333, 0.1846], ["N", 0.8333, 0.6667, 0.1846], ["N", 0.8333, 0.1667, 0.1846], ["Ga", 0.0, 0.5, 0.2274], ["Ga", 0.1667, 0.8333, 0.2274], ["Ga", 0.0, 0.0, 0.2274], ["Ga", 0.1667, 0.3333, 0.2274], ["Ga", 0.3333, 0.6667, 0.2274], ["Ga", 0.3333, 0.1667, 0.2274], ["Ga", 0.5, 0.5, 0.2274], ["Ga", 0.6667, 0.8333, 0.2274], ["Ga", 0.5, 0.0, 0.2274], ["Ga", 0.6667, 0.3333, 0.2274], ["Ga", 0.8333, 0.6667, 0.2274], ["Ga", 0.8333, 0.1667, 0.2274], ["N", 0.1667, 0.6667, 0.2414], ["N", 0.3333, 1.0, 0.2414], ["N", 0.1667, 0.1667, 0.2414], ["N", 0.3333, 0.5, 0.2414], ["N", 0.5, 0.8333, 0.2414], ["N", 0.5, 0.3333, 0.2414], ["N", 0.6667, 0.6667, 0.2414], ["N", 0.8333, 1.0, 0.2414], ["N", 0.6667, 0.1667, 0.2414], ["N", 0.8333, 0.5, 0.2414], ["N", 0.0, 0.8333, 0.2414], ["N", 1.0, 0.3333, 0.2414], ["H", 0.3333, 1.0, 0.2637], ["H", 0.1667, 0.1667, 0.2637], ["H", 0.3333, 0.5, 0.2637], ["H", 0.5, 0.8333, 0.2637], ["H", 0.6667, 0.6667, 0.2637], ["H", 0.6667, 0.1667, 0.2637], ["H", 0.8333, 0.5, 0.2637], ["H", 0.0, 0.8333, 0.2637], ["H", 1.0, 0.3333, 0.2637], ["O", 0.8927, 0.9768, 0.8895], ["O", 0.3708, 0.864, 0.896], ["O", 0.3193, 0.6478, 0.6549], ["Lu", 0.1036, 0.8749, 0.7526], ["Al", 0.4998, 0.0365, 0.8892], ["Lu", 0.6926, 0.9087, 0.8637], ["O", 0.9817, 0.3768, 0.8549], ["O", 0.6985, 0.8606, 0.6551], ["Lu", 0.6359, 0.47, 0.6814], ["O", 0.1609, 0.0647, 0.7181], ["O", 0.0116, 0.3305, 0.9093], ["O", 0.9107, 0.4346, 0.8073], ["Al", 0.5582, 0.0072, 0.7277], ["Al", 0.7911, 0.7906, 0.806], ["O", 0.3194, 0.5691, 0.9111], ["O", 0.1384, 0.1256, 0.8578], ["O", 0.5199, 0.5384, 0.6544], ["Lu", 0.711, 0.5944, 0.8725], ["Lu", 0.9545, 0.6373, 0.8213], ["O", 0.3208, 0.1615, 0.9596], ["O", 0.4658, 0.0789, 0.8539], ["O", 0.885, 0.7263, 0.9033], ["O", 0.0216, 0.1991, 0.8127], ["O", 0.3745, 0.8878, 0.8021], ["Lu", 0.1918, 0.1835, 0.6774], ["O", 0.5418, 0.2911, 0.7721], ["O", 0.204, 0.0297, 0.9055], ["Al", 0.0082, 0.3457, 0.9466], ["Al", 0.8545, 0.0185, 0.6626], ["Al", 0.9805, 0.0136, 0.7249], ["O", 0.5075, 0.0085, 0.6551], ["O", 0.8112, 0.1483, 0.6515], ["O", 0.7847, 0.516, 0.7182], ["Lu", 0.4895, 0.3264, 0.9345], ["O", 0.1675, 0.3691, 0.9611], ["O", 0.957, 0.8834, 0.7877], ["Lu", 0.7704, 0.2926, 0.8422], ["Lu", 0.371, 0.2064, 0.7417], ["Al", 0.6654, 0.1542, 0.6676], ["O", 0.3173, 0.5617, 0.708], ["O", 0.6547, 0.3305, 0.9593], ["O", 0.0153, 0.9976, 0.9565], ["Lu", 0.0393, 0.8997, 0.8738], ["Lu", 0.5297, 0.8142, 0.7942], ["Al", 0.3236, 0.513, 0.9468], ["O", 0.9376, 0.0865, 0.6957], ["O", 0.2567, 0.0581, 0.7759], ["O", 0.9576, 0.1121, 0.7506], ["O", 0.8472, 0.6857, 0.959], ["O", 0.8518, 0.7629, 0.8411], ["O", 0.0311, 0.5103, 0.6521], ["O", 0.1572, 0.8518, 0.9576], ["O", 0.9175, 0.8343, 0.7268], ["Lu", 0.8161, 0.8459, 0.9292], ["Lu", 0.9902, 0.6228, 0.6859], ["O", 0.3213, 0.6854, 0.7637], ["O", 0.6637, 0.8407, 0.9583], ["Lu", 0.2947, 0.8298, 0.8507], ["O", 0.39, 0.4185, 0.7596], ["O", 0.7875, 0.483, 0.8539], ["O", 0.0729, 0.7082, 0.7775], ["O", 0.3152, 0.1206, 0.6558], ["Lu", 0.9197, 0.2538, 0.7181], ["Lu", 0.6692, 0.1577, 0.9393], ["O", 0.4342, 0.0655, 0.7233], ["Lu", 0.4523, 0.1109, 0.8041], ["Lu", 0.7657, 0.3794, 0.7719], ["Lu", 0.4866, 0.8104, 0.9284], ["Al", 0.407, 0.4818, 0.7241], ["O", 0.4574, 0.4803, 0.959], ["O", 0.0902, 0.6916, 0.8776], ["O", 0.6194, 0.7383, 0.8983], ["O", 0.6758, 0.1893, 0.8024], ["O", 0.1817, 0.7648, 0.716], ["Lu", 0.1306, 0.076, 0.8111], ["Lu", 0.1266, 0.5197, 0.8837], ["Lu", 0.5271, 0.4577, 0.7975], ["O", 0.35, 0.6682, 0.9629], ["O", 0.1705, 0.3478, 0.6558], ["O", 0.5685, 0.5704, 0.8379], ["Lu", 0.829, 0.1117, 0.7854], ["O", 0.3847, 0.2519, 0.8231], ["O", 0.7857, 0.1197, 0.8563], ["O", 0.0069, 0.0273, 0.6497], ["O", 0.6965, 0.1343, 0.7047], ["O", 0.4758, 0.7774, 0.8454], ["O", 0.6354, 0.0117, 0.9042], ["O", 0.7671, 0.5679, 0.7881], ["O", 0.6619, 0.3069, 0.6568], ["Lu", 0.355, 0.2007, 0.8687], ["O", 0.1749, 0.6435, 0.8226], ["O", 0.3868, 0.3365, 0.7031], ["O", 0.8831, 0.2945, 0.7585], ["O", 0.1457, 0.8065, 0.657], ["O", 0.6357, 0.6976, 0.7811], ["Al", 0.1776, 0.0145, 0.9431], ["O", 0.8216, 0.6186, 0.6576], ["Lu", 0.4345, 0.5808, 0.8692], ["Lu", 0.7473, 0.6589, 0.7445], ["Al", 0.2992, 0.7005, 0.7257], ["Lu", 0.9925, 0.1919, 0.8706], ["O", 0.0524, 0.4613, 0.7028], ["Al", 0.2315, 0.7314, 0.7889], ["Lu", 0.3214, 0.9458, 0.6829], ["O", 0.4569, 0.8417, 0.7087], ["O", 0.0025, 0.5, 0.9571], ["O", 0.8598, 0.2017, 0.9613], ["O", 0.6211, 0.9761, 0.7605], ["O", 0.5108, 0.9873, 0.9599], ["O", 0.1682, 0.9196, 0.8364], ["Al", 0.1671, 0.4949, 0.6718], ["Lu", 1.0, 0.6763, 0.9335], ["O", 0.4794, 0.4073, 0.891], ["Lu", 0.5116, 0.7064, 0.6784], ["Lu", 0.0966, 0.4193, 0.8158], ["O", 0.5818, 0.6109, 0.7132], ["O", 0.5294, 0.187, 0.9081], ["O", 0.2343, 0.4546, 0.8532], ["O", 0.7372, 0.9159, 0.8147]]}, "definitions": "The barrier for holes is the channel's valence edge less the insulator's, and that for electrons is the insulator's conduction edge less the channel's. By our own rule, the glass's valence edge passes over one filled level for every 20 anions, which in oxides usually puts it 0.2 to 0.7 eV under the highest, and with nitrogen can put it further. Its conduction edge passes over up to as many empty levels that are spread over fewer than ten atoms.", "run_times": ["r²SCAN and HSE06 on the channel's crystal (4 atoms): 11 s on 16 vCPUs (Intel Xeon).", "melt, quench and vibrations of the glass with PET-MAD, 6 runs (100 atoms): 756 to 827 s each on 4 vCPUs (Intel Xeon).", "r²SCAN relaxation of the glass in the DFT code, 6 runs (100 atoms): 204 to 992 s each on 16 vCPUs (AMD EPYC, Intel Xeon).", "levels of the glass in the DFT code, once with HSE06 and twice with dielectric-dependent PBE0, 6 runs (100 atoms): 397 to 577 s each on 16 vCPUs (AMD EPYC).", "melt and quench of the insulator on the channel with PET-MAD, 10 runs (287 atoms): 1,180 to 1,779 s each on 16 vCPUs (AMD EPYC).", "r²SCAN relaxation of the stack in the DFT code, 10 runs (377 atoms): 473 to 991 s each on 16 vCPUs (Intel Xeon)."]}